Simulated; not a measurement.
{"title": "Infrared bands before and after a step. First ligand exchange, on hydroxylated monoclinic ZrO₂(001), with 7.5 bridging OH per nm²: HfCl₄ binds at O–H and loses Cl as HCl", "sort": "first ligand exchange", "process": "Steps of this sort occur in a precursor's half-cycle of atomic layer deposition. These molecules and this surface are one of many combinations that were calculated for comparison, and need not be a working process.", "equation": "O–H* + HfCl₄ → O–HfCl₃* + HCl", "notation": "A star marks what is bound to the surface.", "surface": "hydroxylated monoclinic ZrO₂(001), with 7.5 bridging OH per nm²", "molecules": ["HfCl₄, hafnium tetrachloride", "HCl, hydrogen chloride"], "series": [{"series": "on several surfaces: HfCl₄ binds at X–H and loses Cl as HCl", "what_changes": "the surface", "here": "hydroxylated monoclinic ZrO₂(001), with 7.5 bridging OH per nm²"}, {"series": "on hydroxylated monoclinic ZrO₂(001), with 7.5 bridging OH per nm²: MCl₄ binds at O–H and loses Cl as HCl", "what_changes": "the central atom M", "here": "Hf"}, {"series": "on hydroxylated monoclinic ZrO₂(001), with 7.5 bridging OH per nm²: HfL₄ binds at O–H and loses L as HL", "what_changes": "the ligand L", "here": "Cl"}], "method": {"structures": "The slab was cut from the bulk crystal, with 4 trilayers, of which the lowest is held. Water was split on it, at places that were sought with the learned potential PET-MAD and ranked in r²SCAN+rVV10. Its back has the same ending, which is held too. The cell has r²SCAN+rVV10's own lattice constants. A learned potential (or in a few steps a rule) proposed the step's product, and r²SCAN+rVV10 in our DFT code relaxed it and the surface before the step. Lower forms may exist. The periodic cell is 10.26 by 10.46 Å at 90°, with about 10 Å of vacuum along z. For this record each method relaxed all but the 36 held atoms again, in that same cell, by our quasi-Newton optimiser on VASP's forces, to 0.015 eV/Å unless a doubt says otherwise.", "dft": "Plane-wave PAW DFT in VASP 6.6.1, with a cutoff of 520 eV, the Γ point alone, Gaussian smearing of 0.01 eV, a dipole correction, and no spin unless a note says so. A value is r²SCAN+rVV10's unless it names another method.", "vibrations": "Each method's force constants are from central differences of its forces, at ±0.03 Å, or ±0.015 Å for an H on C, N, O, F or another H. Only the atoms whose positions are listed move: the added and the reacting groups, some other groups whose bond to H the step stretches, shortens or turns, and some of the atoms that hold them. The others are held in place, and atoms that a translation of the slab relates share their constants.", "bands": "A band gathers nearby modes with one assignment, and gives their summed intensity and their mean wavenumber, weighted by the intensities of r²SCAN+rVV10's modes. Another method's modes, and those with every moving H replaced by D, are matched by overlap, and left out where that is poor. Modes under 300 cm⁻¹ aren't given, nor the slab's own, nor most that are dark because like groups move out of phase. A band's coupling is the kinetic energy that the held neighbours would have as free masses, as a share of its own. It's stated from 4%, where the band is less sure, and the band is left out from 8%, or from 30% for a ligand's own motion. Some that are given still lie among the slab's own phonons, and would mix with them.", "assignments": "Our code makes the assignments, by each bond's share of the potential energy and the bends' kinetic energies. Shares are rough for bends, and for bonds in a ring or a bridge, so a name with a share under half is unsure too. “On” lists a group's bonded neighbours, and a dash says nothing of a bond's order. Symmetric and antisymmetric compare a bridge's bonds to like atoms, and otherwise the like bonds of the atom that is named first. A skeletal bend changes the directions of the named atom's bonds to heavy atoms. Its share is scaled down above 1100 cm⁻¹, where such motion is mostly recoil. A group is called hydrogen-bonded if its H points towards a C, N, O or F within 2.2 Å, and weakly so within 2.6 Å. Those limits are 2.3 and 2.9 Å for a heavier chalcogen or halogen, and 1.8 and 2.05 Å for a hydride. A force constant is the Cartesian one between the bond's two atoms, along the bond, and not a valence one.", "intensities": "An intensity is the usual double-harmonic one, per mole of cells, for only the named directions of the field. The normal one is from the slope of the whole cell's dipole, so it includes the slab's screening, and is that for a field in the vacuum. That slope is found from the forces in fields of ±0.1 V/Å in PBEsol, and otherwise from the displacements. The in-plane one sums both directions, from PBEsol's Born charges by perturbation theory, with no dipole correction. These are rough on so few k-points, and what their sum misses zero by is taken off the slab's own heavy atoms.", "anharmonicity": "“With anharmonicity” is an estimate for stretches of H, which takes each bond as a Morse oscillator whose exponent is from DFT's forces at ±0.06 Å, with one exponent for all of a carbon's H. It's rough for hydrogen-bonded groups."}, "known_errors": ["Against 27 measured bands of groups on oxides and nitrides, mostly as powders or films, r²SCAN+rVV10's wavenumbers (with anharmonicity for stretches of H, and otherwise harmonic) are a median 1.5% off, or 27 cm⁻¹, with 11 too high. 25 are within 6%, and the worst is 9% off. Of 24 differences of 20 cm⁻¹ or more between like bands, 19 have the right sign, and their median error is 60%. 2 more measured bands couldn't be matched with a calculated one. 1 hadn't finished, and couldn't turn the verdict. That missed our marks, which were a median of 2.5%, nine in ten within 6%, four signs in five, and differences to 50%.", "Intensities weren't checked on surfaces. In 21 measured bands of 8 small gases, r²SCAN+rVV10's are a median 18% off, and lie between 0.7 and 1.6 times the measured ones, which are themselves unsure by 10 to 20%.", "The former's intensities of over 10 km/mol changed by a median of under 1% (at most 87%).", "The former's intensities of over 10 km/mol changed by a median 3% (at most 25%).", "Wavenumbers are unscaled, and are for this one structure at rest, with its periodic images moving in phase. Overtones, Fermi resonances, line widths, temperature, other conformers and sites, and coupling to groups that are held are all left out."], "before_the_step": {"moving_atoms": "H₆O₇", "modes_given": "14 of 39", "bands": [{"assignment": "O–H stretch of OH on two Zr", "at": "O113 O114 O115 O116", "modes": 4, "harmonic_per_cm": {"r²SCAN+rVV10": 3812, "rev-vdW-DF2": 3687, "PBEsol": 3700}, "with_anharmonicity_per_cm": 3626, "harmonic_with_D_per_cm": 2774, "bond_Å": {"r²SCAN+rVV10": 0.961, "rev-vdW-DF2": 0.972, "PBEsol": 0.972}, "force_constant_eV_per_Å2": 49.5}, {"assignment": "O–H stretch of hydrogen-bonded OH on two Zr", "at": "O102 O103", "modes": 2, "harmonic_per_cm": {"r²SCAN+rVV10": 3542, "rev-vdW-DF2": 3395, "PBEsol": 3313}, "with_anharmonicity_per_cm": 3329, "harmonic_with_D_per_cm": 2578, "bond_Å": {"r²SCAN+rVV10": 0.976, "rev-vdW-DF2": 0.988, "PBEsol": 0.994}, "force_constant_eV_per_Å2": 42.8, "hydrogen_bond": "2.06 Å from H to O"}, {"assignment": "bend of OH on two Zr", "at": "O102 O103", "modes": 2, "harmonic_per_cm": {"r²SCAN+rVV10": 1034, "rev-vdW-DF2": 1014, "PBEsol": 1042}, "harmonic_with_D_per_cm": 750}, {"assignment": "bend of OH on two Zr", "at": "O113 O114 O115 O116", "modes": 4, "harmonic_per_cm": {"r²SCAN+rVV10": 693, "rev-vdW-DF2": 670, "PBEsol": 649}, "range_per_cm": [691, 703], "harmonic_with_D_per_cm": 524}, {"assignment": "bend of OH on two Zr", "at": "O102 O103", "share_percent": 78, "coupling_percent": 5, "modes": 2, "harmonic_per_cm": {"r²SCAN+rVV10": 592, "rev-vdW-DF2": 577, "PBEsol": 609}, "range_per_cm": [576, 593]}], "strongest_left_out_for_their_coupling": ["Zr–O stretch of OH on two Zr", "bend of OH on two Zr", "antisymmetric Zr–O stretch of OH on two Zr"], "agreement": "rev-vdW-DF2's wavenumbers lie a mean 3.0% below r²SCAN+rVV10's, and it agrees on the order of 1 of 1 pair of bands 20 to 200 cm⁻¹ apart. PBEsol's wavenumbers lie a mean 2.4% below r²SCAN+rVV10's, and it agrees on the order of 1 of 1 pair of bands 20 to 200 cm⁻¹ apart.", "positions_Å": "O102 5.64 4.43 15.18; O103 10.76 4.43 15.18; O105 12.73 6.55 15.54; H110 11.38 5.00 15.68; H111 6.25 5.00 15.68; O113 13.21 9.13 15.84; O114 13.21 3.90 15.84; O115 18.34 9.13 15.84; O116 8.08 3.90 15.84; H117 13.75 3.25 16.30; H118 18.88 8.48 16.30; H119 13.75 8.48 16.30; H120 8.62 3.25 16.30"}, "after_the_step": {"moving_atoms": "HfZr₄H₅O₇Cl₃", "modes_given": "20 of 60", "bands": [{"assignment": "O–H stretch of OH on two Zr", "at": "O113", "modes": 1, "harmonic_per_cm": {"r²SCAN+rVV10": 3812, "rev-vdW-DF2": 3686, "PBEsol": 3715}, "with_anharmonicity_per_cm": 3624, "harmonic_with_D_per_cm": 2775, "bond_Å": {"r²SCAN+rVV10": 0.961, "rev-vdW-DF2": 0.972, "PBEsol": 0.971}, "force_constant_eV_per_Å2": 49.8}, {"assignment": "O–H stretch of OH on Hf and two Zr", "at": "O114", "modes": 1, "harmonic_per_cm": {"r²SCAN+rVV10": 3749, "rev-vdW-DF2": 3620, "PBEsol": 3601}, "with_anharmonicity_per_cm": 3560, "harmonic_with_D_per_cm": 2728, "normal_intensity_km_per_mol": {"r²SCAN+rVV10": 1.4, "rev-vdW-DF2": 0.6, "PBEsol": 0.0}, "bond_Å": {"r²SCAN+rVV10": 0.965, "rev-vdW-DF2": 0.976, "PBEsol": 0.978}, "force_constant_eV_per_Å2": 47.6}, {"assignment": "O–H stretch of weakly hydrogen-bonded OH on two Zr", "at": "O115 O116", "modes": 2, "harmonic_per_cm": {"r²SCAN+rVV10": 3729, "rev-vdW-DF2": 3601, "PBEsol": 3578}, "range_per_cm": [3727, 3734], "with_anharmonicity_per_cm": 3531, "harmonic_with_D_per_cm": 2715, "bond_Å": {"r²SCAN+rVV10": 0.965, "rev-vdW-DF2": 0.976, "PBEsol": 0.978}, "force_constant_eV_per_Å2": 47.5, "hydrogen_bond": "2.53 Å from H to Cl"}, {"assignment": "O–H stretch of hydrogen-bonded OH on two Zr", "at": "O102", "modes": 1, "harmonic_per_cm": {"r²SCAN+rVV10": 3262, "rev-vdW-DF2": 3053, "PBEsol": 2826}, "with_anharmonicity_per_cm": 2997, "harmonic_with_D_per_cm": 2376, "bond_Å": {"r²SCAN+rVV10": 0.99, "rev-vdW-DF2": 1.006, "PBEsol": 1.021}, "force_constant_eV_per_Å2": 36.6, "hydrogen_bond": "1.81 Å from H to O"}, {"assignment": "bend of OH on two Zr", "at": "O102", "modes": 1, "harmonic_per_cm": {"r²SCAN+rVV10": 1127, "rev-vdW-DF2": 1121, "PBEsol": 1172}, "harmonic_with_D_per_cm": 816, "normal_intensity_km_per_mol": {"r²SCAN+rVV10": 0.5, "rev-vdW-DF2": 0.3, "PBEsol": 0.2}}, {"assignment": "bend of OH on Hf and two Zr", "at": "O114", "share_percent": 78, "mixed_with": "bend of OH on two Zr (16%)", "modes": 1, "harmonic_per_cm": {"r²SCAN+rVV10": 768, "rev-vdW-DF2": 758, "PBEsol": 753}}, {"assignment": "bend of OH on two Zr", "at": "O113 O115 O116", "modes": 3, "harmonic_per_cm": {"r²SCAN+rVV10": 739, "rev-vdW-DF2": 722, "PBEsol": 713}, "range_per_cm": [727, 759], "harmonic_with_D_per_cm": 575, "normal_intensity_km_per_mol": {"r²SCAN+rVV10": 0.9, "rev-vdW-DF2": 3.7, "PBEsol": 4.8}}, {"assignment": "bend of OH on two Zr", "at": "O102", "modes": 1, "harmonic_per_cm": {"r²SCAN+rVV10": 670, "rev-vdW-DF2": 683, "PBEsol": 773}}, {"assignment": "bend of OH on Hf and two Zr", "at": "O114", "share_percent": 67, "coupling_percent": 7, "modes": 1, "harmonic_per_cm": {"r²SCAN+rVV10": 582, "rev-vdW-DF2": 561}, "normal_intensity_km_per_mol": {"r²SCAN+rVV10": 0.0, "rev-vdW-DF2": 1.2}}, {"assignment": "antisymmetric Zr–O stretch of O on Hf and two Zr", "at": "O105", "share_percent": 37, "mixed_with": "skeletal bend at Hf on three Cl and three O (20%)", "coupling_percent": 7, "modes": 1, "harmonic_per_cm": {"r²SCAN+rVV10": 565, "rev-vdW-DF2": 552, "PBEsol": 553}, "bond_Å": {"r²SCAN+rVV10": 2.054, "rev-vdW-DF2": 2.056, "PBEsol": 2.058}, "force_constant_eV_per_Å2": 8.7}, {"assignment": "antisymmetric Zr–O stretch of OH on two Zr", "at": "O102", "share_percent": 37, "coupling_percent": 8, "modes": 2, "harmonic_per_cm": {"r²SCAN+rVV10": 531, "rev-vdW-DF2": 523, "PBEsol": 521}, "range_per_cm": [520, 532], "harmonic_with_D_per_cm": 521, "bond_Å": {"r²SCAN+rVV10": 2.117, "rev-vdW-DF2": 2.12, "PBEsol": 2.104}, "force_constant_eV_per_Å2": 6.1}, {"assignment": "bend of OH on two Zr", "at": "O116", "share_percent": 44, "mixed_with": "antisymmetric Zr–O stretch of OH on two Zr (39%)", "coupling_percent": 7, "modes": 1, "harmonic_per_cm": {"r²SCAN+rVV10": 421, "rev-vdW-DF2": 409, "PBEsol": 409}}, {"assignment": "symmetric Zr–O stretch of OH on Hf and two Zr", "at": "O114", "share_percent": 65, "coupling_percent": 5, "modes": 1, "harmonic_per_cm": {"r²SCAN+rVV10": 412, "rev-vdW-DF2": 399, "PBEsol": 395}, "harmonic_with_D_per_cm": 390, "bond_Å": {"r²SCAN+rVV10": 2.267, "rev-vdW-DF2": 2.272, "PBEsol": 2.264}, "force_constant_eV_per_Å2": 2.9}, {"assignment": "Hf–Cl stretch of Cl on Hf", "at": "Cl124 Cl125", "share_percent": 55, "coupling_percent": 14, "modes": 2, "harmonic_per_cm": {"r²SCAN+rVV10": 323, "rev-vdW-DF2": 316, "PBEsol": 321}, "range_per_cm": [316, 342], "by_field_per_cm": {"normal": 342, "in_plane": 319}, "harmonic_with_D_per_cm": 325, "bond_Å": {"r²SCAN+rVV10": 2.398, "rev-vdW-DF2": 2.401, "PBEsol": 2.39}, "force_constant_eV_per_Å2": 9.1}], "strongest_left_out_for_their_coupling": ["antisymmetric Zr–O stretch of OH on two Zr", "Hf–O stretch of OH on Hf and two Zr", "symmetric Zr–O stretch of OH on two Zr", "antisymmetric Hf–Cl stretch of Cl on Hf", "Zr–O stretch of OH on Hf and two Zr", "Zr–O stretch of OH on two Zr"], "agreement": "rev-vdW-DF2's wavenumbers lie a mean 2.5% below r²SCAN+rVV10's, and it agrees on the order of 29 of 29 pairs of bands 20 to 200 cm⁻¹ apart. PBEsol's wavenumbers lie a mean 1.7% below r²SCAN+rVV10's, and it agrees on the order of 20 of 22 pairs of bands 20 to 200 cm⁻¹ apart.", "positions_Å": "Zr93 1.70 8.02 14.33; Zr94 1.64 2.78 14.37; Zr97 3.88 5.44 14.57; Zr99 -1.29 5.45 14.70; O102 5.63 4.42 15.16; O103 0.57 4.41 15.16; O105 2.42 6.44 15.59; H111 6.27 5.06 15.56; O113 2.95 9.07 15.78; O114 2.99 3.93 15.96; O115 -2.15 9.05 15.80; O116 -2.15 3.85 15.84; H117 3.48 3.24 16.43; H118 -1.65 8.45 16.36; H119 3.36 8.55 16.48; H120 -1.67 3.33 16.49; Hf121 1.47 5.09 16.91; Cl122 -0.42 6.59 17.22; Cl124 2.96 5.76 18.65; Cl125 0.55 3.13 17.97"}, "difference_spectrum": {"about": "r²SCAN+rVV10's harmonic spectrum of the moving groups alone, after the step less before, for a field along the normal, with Gaussian lines 20 cm⁻¹ wide at half height. These are its largest peaks above 950 cm⁻¹ that come from the bands given, each as the km/mol of one line of the same height. A band that only shifts makes a loss beside a gain, though one of the two can be too low or too weak to be listed. Gases aren't included. Nor are any groups that were held, whose intensities can change by as much or more, as an adsorbate screens or turns them.", "peaks": [{"per_cm": 3813, "mostly": "O–H stretch of OH on two Zr"}, {"per_cm": 3732, "mostly": "O–H stretch of weakly hydrogen-bonded OH on two Zr"}, {"per_cm": 3542, "mostly": "O–H stretch of hydrogen-bonded OH on two Zr"}, {"per_cm": 3262, "mostly": "O–H stretch of hydrogen-bonded OH on two Zr"}, {"per_cm": 1034, "mostly": "bend of OH on two Zr"}], "held_groups": "By PBEsol's forces in fields of ±0.1 V/Å, and with each bond as a local mode, the held bonds' stretches' summed normal intensity goes from 4 to 5 km/mol for 2 O–H."}, "run_times": ["r²SCAN+rVV10 relaxation in VASP, after a rough warm-up in PBEsol, 2 runs (120 to 123 atoms): 858 to 1,591 s each on 32 vCPUs (AMD EPYC).", "r²SCAN+rVV10 force constants and dipole derivatives by finite differences in VASP, after a rough warm-up in PBEsol, 9 runs (120 to 123 atoms): 3,111 to 8,198 s each on 32 vCPUs (AMD EPYC).", "rev-vdW-DF2 relaxation in VASP, after a rough warm-up in PBEsol, 2 runs (120 to 123 atoms): 1,320 to 2,483 s each on 16 vCPUs (AMD EPYC).", "rev-vdW-DF2 force constants and dipole derivatives by finite differences in VASP, after a rough warm-up in PBEsol, 7 runs (120 to 123 atoms): 1,535 to 11,031 s each on 16 vCPUs (AMD EPYC, Intel Xeon).", "PBEsol relaxation in VASP, after a rough warm-up in PBEsol, 2 runs (120 to 123 atoms): 1,487 to 2,456 s each on 16 vCPUs (AMD EPYC).", "PBEsol force constants and dipole derivatives by finite differences in VASP, after a rough warm-up in PBEsol, 7 runs (120 to 123 atoms): 1,185 to 7,567 s each on 16 vCPUs (AMD EPYC).", "PBEsol Born charges by perturbation theory in VASP, after a rough warm-up in PBEsol, 2 runs (120 to 123 atoms): 3,333 to 7,983 s each on 16 vCPUs (Intel Xeon).", "PBEsol forces in two fields along the normal in VASP, after a rough warm-up in PBEsol, 2 runs (120 to 123 atoms): 595 to 682 s each on 16 vCPUs (AMD EPYC)."]}